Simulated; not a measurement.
{"reaction": "AlEt2Cl + H2O → AlEt2(OH) + HCl", "what": "Exchange of Cl in chlorodiethylaluminium with H2O, in the gas", "ligands": {"Et": "ethyl", "OH": "hydroxo"}, "about": "Each species is calculated as one uncharged molecule in vacuum, in its lowest form found, whatever its form in a real solid, liquid or vapour. Molecules are chosen to fill series, and some have never been made.", "series": ["Exchange of Cl in AlClZ2 with H2O, in the gas", "Exchange of Cl in AlEt2Cl with a co-reactant, in the gas"], "method": {"program": "The DFT code, in Gaussian basis sets, with all electrons and scalar relativity (X2C).", "structures": "Shapes, conformers and spins were searched with the learned potential OrbMol-v2. The lowest few of each spin were then relaxed in PBE0-D3(BJ), which also gave the harmonic vibrations. That used x2c-TZVPPall on C and H, and the energies' basis on other atoms.", "energies": "Single points on those structures, each with a search for lower electronic states, in x2c-TZVPPall (quadruple zeta from K on) with added diffuse functions, and with no counterpoise correction. Open shells are unrestricted, and so is a singlet where that lowers it. Each species has the spin that is lowest in ωB97M-V, which is the main method. ωB97M(2) is a double hybrid.", "CCSD(T)": "On restricted Hartree–Fock orbitals, in x2c-TZVPPall, plus MP2's change on going to x2c-QZVPPall with added diffuse functions. Hf to Hg instead have cc-pwCVTZ-PP and cc-pwCVQZ-PP, with core potentials. The valence is correlated, with any shells just under it, and the rest is frozen. It isn't extrapolated to a complete basis.", "thermal_terms": "An ideal gas at 1 bar, of rigid rotors with PBE0-D3(BJ)'s unscaled harmonic vibrations. The entropy of modes under about 100 cm⁻¹ is damped by Grimme's formula. Only one conformer counts, so entropies and free energies of floppy molecules are rough. All the methods share these terms, and the spin–orbit shift.", "charges_and_bond_orders": "Intrinsic charges and spin populations come from the DFT code's own form of intrinsic atomic orbitals, and bond orders are Wiberg–Mayer indices in similar orbitals.", "spin_orbit_coupling": "Only degenerate radicals' first-order lowering is counted, from their PBE0 orbitals, or for a free atom from the DFT code's built-in PBE atom."}, "check_against_measurements": "This reaction counts as unchecked, as the check had too few cases like it. On 30 measured exchange enthalpies (nearly all the mean, per ligand, of replacing all of a centre's halides, methyls or hydrides with HF or water), ωB97M-V is off by a mean of 5 kJ/mol (11%), and passes the marks that were set beforehand.", "check_of_the_search": "Of 139 random reactions that were searched again, with 2.5 times the effort and other random starts, 0 of 263 species and 2 of 32 saddles came out over 4 kJ/mol lower. The largest fall in a barrier was 41 kJ/mol (13%). The reaction enthalpies moved by a mean of 0.1 kJ/mol (0.04%). That leaves out 1 whose repeat hadn't ended.", "products_less_reactants": {"enthalpy_at_298_K_kJ_per_mol": {"ωB97M-V": 31.3, "PBE0-D3(BJ)": 36.3, "r²SCAN-D4": 31.0, "ωB97M(2)": 30.8, "CCSD(T)": 29.4}, "agreement": "The 5 values agree on its sign. They span 7 kJ/mol, or 22% of ωB97M-V's.", "its_parts_kJ_per_mol": {"ωB97M-V electronic energy": 39.0, "spin–orbit shift": 0.0, "PBE0-D3(BJ) zero-point energy": -6.9, "heating to 298 K": -0.8}, "PBE0-D3(BJ)_entropy_at_298_K_J_per_mol_K": -2, "ωB97M-V_Gibbs_energy_at_1_bar_kJ_per_mol": {"298 K": 32, "500 K": 32, "700 K": 31}, "D3(BJ)_dispersion's_part_of_PBE0's_value_kJ_per_mol": 2.0}, "barrier": {"path": "One step, in the reactant's spin, in which one molecule of the co-reactant binds to the centre, and passes a hydrogen to the leaving ligand's donor atom. No other mechanism was searched, and one may be faster. Any complex of the two reactants isn't calculated here. Where a Lewis acid meets a base such as NH3 or H2O, the barrier from their complex can be higher by 100 kJ/mol or more.", "search": "It's the lowest found in 32 tries with the learned potential OrbMol-v2, refined in ωB97M-V. Only the potential's own saddle, which lies close by, was followed downhill to both sides. ", "check_against_measurements": "This kind of step is unchecked, as the check had no such case. A check on 9 measured activation energies (of β-hydride elimination from alkyls of B, Al and Ga, and of the decay of SiH4, Si2H6 and GeH4) missed its marks, as only 5 gave a saddle in PBE0. With ωB97M-V added for such saddles, 9 of the same cases give one, and ωB97M-V is off by a mean of 10 kJ/mol (6.3%), and most on Si2H6, whose saddle lies under its products. Its changes between like molecules are 83% off, and too few are clear for a verdict.", "notes": ["PBE0-D3(BJ) gave no saddle here that could be followed down to both sides, so for this barrier the structures and vibrations of the saddle and the reactants are ωB97M-V's.", "The saddle lies below the separate reactants, which first bind to each other.", "In enthalpy the saddle lies below the separate products, so parting those takes more than this barrier."], "from_the_separate_reactants_to_the_saddle_without_tunnelling": {"enthalpy_at_298_K_kJ_per_mol": {"ωB97M-V": -1.7, "PBE0-D3(BJ)": -3.3, "r²SCAN-D4": -10.5, "ωB97M(2)": 1.1, "CCSD(T)": 0.7}, "agreement": "The 5 values leave its sign open, as at least one is within 4 kJ/mol of zero. They span 12 kJ/mol.", "its_parts_kJ_per_mol": {"ωB97M-V electronic energy": 6.2, "spin–orbit shift": 0.0, "ωB97M-V zero-point energy": -2.7, "heating to 298 K": -5.2}, "ωB97M-V_entropy_at_298_K_J_per_mol_K": -148, "ωB97M-V_Gibbs_energy_at_1_bar_kJ_per_mol": {"298 K": 42, "500 K": 73, "700 K": 103}, "D3(BJ)_dispersion's_part_of_PBE0's_value_kJ_per_mol": -8.1}, "saddle_in_ωB97M-V_with_PBE0's_charges_and_orders": {"imaginary_wavenumber_cm⁻¹": 134, "breaking": [{"bond": "O–H", "length_Å": 1.629, "order": 0.16}, {"bond": "Al–Cl", "length_Å": 2.693, "order": 0.25}], "forming": [{"bond": "Cl–H", "length_Å": 1.353, "order": 0.74}, {"bond": "Al–O", "length_Å": 1.774, "order": 0.62}], "moving_hydrogen's_intrinsic_charge_e": 0.27, "centre's_intrinsic_charge_e": 1.19, "atoms_Å": "Al 0.000 0.000 0.000; C -1.197 -0.416 2.662; C -1.312 -0.817 1.184; H -0.209 -0.647 3.062; H -1.932 -0.928 3.284; H -1.350 0.656 2.795; H -2.314 -0.588 0.809; H -1.219 -1.905 1.089; C 1.205 0.707 -2.595; C 0.070 -0.101 -1.950; H 1.149 1.763 -2.324; H 2.186 0.346 -2.278; H 1.186 0.652 -3.684; H 0.142 -1.151 -2.253; H -0.895 0.237 -2.341; Cl -0.409 2.613 0.508; O 1.485 0.534 0.810; H 0.732 1.978 0.862; H 2.321 0.570 0.344"}}, "rates": {"method": "Transition-state theory for this one path, with no tunnelling or recrossing, for a free precursor molecule in 100 Pa of the co-reactant. It's capped where the step or its reverse would outrun the collisions of hard spheres 5 Å across. Where the two bind by over about 90 kJ/mol, most of the precursor can be held as their complex, and reacts more slowly than this. It's the forward rate alone, in the high-pressure limit, so a small molecule at a reactor's pressure can be far slower, and a surface far faster. The rates aren't checked against measurements, and an error of 10 kJ/mol changes one 8-fold at 300 °C. The methods share their entropies, whose error can be tenfold too, and isn't in the spread.", "200 °C": {"log10_of_the_rate_per_s": {"ωB97M-V": 2.4, "PBE0-D3(BJ)": 2.6, "r²SCAN-D4": 3.4, "ωB97M(2)": 2.1, "CCSD(T)": 2.1}, "spread_across_methods_in_powers_of_ten": 1.3, "in_ωB97M-V": {"set_by": "the saddle", "ΔH_kJ_per_mol": -1, "log10_of_the_prefactor_of_exp(−ΔH/RT)_per_s": 2.3}}, "300 °C": {"log10_of_the_rate_per_s": {"ωB97M-V": 2.4, "PBE0-D3(BJ)": 2.6, "r²SCAN-D4": 3.2, "ωB97M(2)": 2.2, "CCSD(T)": 2.2}, "spread_across_methods_in_powers_of_ten": 1.1, "in_ωB97M-V": {"set_by": "the saddle", "ΔH_kJ_per_mol": -1, "log10_of_the_prefactor_of_exp(−ΔH/RT)_per_s": 2.4}}, "400 °C": {"log10_of_the_rate_per_s": {"ωB97M-V": 2.5, "PBE0-D3(BJ)": 2.6, "r²SCAN-D4": 3.2, "ωB97M(2)": 2.3, "CCSD(T)": 2.3}, "spread_across_methods_in_powers_of_ten": 0.9, "in_ωB97M-V": {"set_by": "the saddle", "ΔH_kJ_per_mol": 0, "log10_of_the_prefactor_of_exp(−ΔH/RT)_per_s": 2.5}}}, "species": [{"species": "AlEt2Cl", "name": "chlorodiethylaluminium", "formula": "C4H10AlCl", "spin": "singlet", "starts_relaxed": {"by the learned potential": 32, "by DFT, until clearly higher": 3}, "in_PBE0-D3(BJ)": {"bonds_to_the_centre": [{"ligand": "Et", "count": 2, "distances_Å": {"Al–C": 1.952}, "bond_order": 0.82, "relaxed_force_constant_N_per_m": 226, "ligand's_intrinsic_charge_e": -0.35}, {"ligand": "Cl", "count": 1, "distances_Å": {"Al–Cl": 2.116}, "bond_order": 0.94, "relaxed_force_constant_N_per_m": 231, "ligand's_intrinsic_charge_e": -0.39}], "angles_degrees": {"C–Al–C": [125], "C–Al–Cl": [117, 118]}, "centre's_charge_e": {"intrinsic": 1.09, "Bader": 2.29}, "dipole_moment_D": 2.15, "highest_filled_level_eV": -7.33, "orbital_gap_eV": 6.66, "zero_point_energy_kJ_per_mol": 343.1, "entropy_at_298_K_J_per_mol_K": 403, "strongest_harmonic_infrared_bands_[cm⁻¹,km/mol]": [[629, 142], [650, 62], [3040, 85], [3105, 56], [3118, 48]], "atoms_Å": "Al 0.000 0.000 0.000; C -1.212 -0.624 2.640; C -1.010 -1.144 1.218; H -0.259 -0.453 3.144; H -1.787 -1.323 3.253; H -1.741 0.331 2.646; H -1.979 -1.345 0.743; H -0.510 -2.121 1.235; C 1.239 0.587 -2.637; C 0.426 -0.441 -1.853; H 0.726 1.549 -2.689; H 2.206 0.776 -2.167; H 1.431 0.261 -3.662; H 0.940 -1.410 -1.845; H -0.525 -0.645 -2.362; Cl 0.682 1.860 0.745"}}, {"species": "H2O", "name": "water", "formula": "H2O", "smiles": "O", "spin": "singlet"}, {"species": "AlEt2(OH)", "name": "diethyl(hydroxo)aluminium", "formula": "C4H11AlO", "spin": "singlet", "starts_relaxed": {"by the learned potential": 32, "by DFT, until clearly higher": 3}, "in_PBE0-D3(BJ)": {"bonds_to_the_centre": [{"ligand": "Et", "count": 2, "distances_Å": {"Al–C": 1.954}, "bond_order": 0.81, "relaxed_force_constant_N_per_m": 227, "ligand's_intrinsic_charge_e": -0.37}, {"ligand": "OH", "count": 1, "distances_Å": {"Al–O": 1.706}, "bond_order": 0.84, "relaxed_force_constant_N_per_m": 381, "ligand's_intrinsic_charge_e": -0.5}], "angles_degrees": {"C–Al–C": [124], "C–Al–O": [116, 120]}, "centre's_charge_e": {"intrinsic": 1.26, "Bader": 2.35}, "dipole_moment_D": 1.23, "highest_filled_level_eV": -7.04, "orbital_gap_eV": 6.54, "zero_point_energy_kJ_per_mol": 374.9, "entropy_at_298_K_J_per_mol_K": 403, "strongest_harmonic_infrared_bands_[cm⁻¹,km/mol]": [[383, 86], [607, 103], [687, 192], [842, 108], [3030, 109]], "atoms_Å": "Al 0.000 0.000 0.000; C -2.210 -1.945 0.165; C -1.436 -0.902 0.972; H -2.710 -1.499 -0.699; H -2.982 -2.440 0.760; H -1.553 -2.728 -0.223; H -0.996 -1.366 1.863; H -2.116 -0.140 1.368; C 1.758 0.270 -2.382; C 0.634 -0.563 -1.768; H 1.461 1.313 -2.514; H 2.650 0.271 -1.750; H 2.063 -0.102 -3.364; H 0.941 -1.615 -1.692; H -0.232 -0.586 -2.442; O 0.712 1.340 0.781; H 1.426 1.847 0.405"}}, {"species": "HCl", "name": "hydrogen chloride", "formula": "HCl", "smiles": "Cl", "spin": "singlet"}], "run_times": ["search over shapes, conformers and spins, with the learned potential OrbMol-v2, 4 runs (2 to 17 atoms): 9 to 121 s each on 4 vCPUs (AMD EPYC).", "PBE0-D3(BJ) relaxations and vibrations, in the DFT code, 2 runs (16 to 17 atoms): 63 to 151 s each on 8 vCPUs (AMD EPYC, Intel Xeon).", "single points in four functionals, with PBE0's charges and bond orders, in the DFT code, 4 runs (16 to 19 atoms): 45 to 101 s each on 8 vCPUs (AMD EPYC).", "PBE0-D3(BJ) relaxations and vibrations, in the DFT code, 2 runs (2 to 3 atoms): 4 to 7 s each on 4 vCPUs (AMD EPYC).", "single points in four functionals, with PBE0's charges and bond orders, in the DFT code, 3 runs (2 to 3 atoms): 8 to 13 s each on 4 vCPUs (AMD EPYC).", "CCSD(T) in a triple-zeta basis, and MP2 in a quadruple-zeta one, in the DFT code, 4 runs (16 to 19 atoms): 59 to 227 s each on 16 vCPUs (AMD EPYC).", "CCSD(T) in a triple-zeta basis, and MP2 in a quadruple-zeta one, in the DFT code, 3 runs (2 to 3 atoms): 3 to 4 s each on 4 vCPUs (AMD EPYC).", "search for the saddle point, with the learned potential OrbMol-v2 (19 atoms): 459 s on 4 vCPUs (AMD EPYC).", "PBE0-D3(BJ) saddle search and vibrations, in the DFT code (19 atoms): 115 s on 8 vCPUs (AMD EPYC).", "ωB97M-V saddle search, relaxations and vibrations, in the DFT code (19 atoms): 152 s on 16 vCPUs (AMD EPYC)."]}